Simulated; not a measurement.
{"formula": "Y3Ni4Sn2", "space_group": "C2/m", "property": "plasma frequency and Fermi velocity", "method": {"name": "r²SCAN", "program": "The DFT code and BoltzTraP2 26.3.1", "known_error": "In our tests on 28 metals, its plasma frequencies missed the measured ones by 13% in the median and were mostly too high, most of all in the magnets Fe and FeSn, at 1.7 and 2.6 times the measured."}, "notes": ["BoltzTraP2 interpolated the bands from 2620 irreducible k-points. The sums over the Fermi surface are at 300 K, without spin–orbit coupling. The plasma frequency is Drude's, unscreened. All electrons are taken to have one mean free path λ, which isn't calculated. Correlations that make electrons heavier are left out."], "values": {"plasma_frequency_eV": 3.03, "rms_fermi_velocity_1e5_m_per_s": 3.59, "resistivity_times_mean_free_path_1e-16_ohm_m2": 21.3, "lowest_plasma_frequency_eV": 2.43, "highest_plasma_frequency_eV": 3.9, "resistivity_times_mean_free_path_along_best_axis_1e-16_ohm_m2": 14.5, "resistivity_times_mean_free_path_along_worst_axis_1e-16_ohm_m2": 29.5}, "structure": {"cell": {"a": 9.851, "b": 4.242, "c": 8.378, "beta": 95.9}, "sites": [["Y", "2a", 0, 0, 0], ["Y", "4i", 0.3712, 0, 0.6172], ["Ni", "4i", 0.0764, 0, 0.6215], ["Ni", "4i", 0.2665, 0, 0.9172], ["Sn", "4i", 0.3274, 0, 0.2197]], "relaxed_in": "r²SCAN", "starting_structure": "a calculated one from the Alexandria database"}, "ground_state": {"method": "r²SCAN", "program": "dft", "energy_above_hull_meV_per_atom": 76, "magnetic_order": "none"}, "notes_on_the_results": {"notes": ["The plasma frequency is 3.90 eV along b, 2.52 at 16° from [10−1] and 2.43 at 7° from [101], with a root mean square of 3.03. On their own k-mesh, these sums have 0.53 states per eV and atom at the Fermi level.", "The resistivity times λ is 14.5 × 10⁻¹⁶ Ω m² along b, 26.6 at 16° from c and 29.5 at 16° from the normal to the bc plane, with a harmonic mean of 21.3."]}, "run_times": {"this_property": ["r²SCAN single point with band energies, 8 runs (9 atoms, 288 k-points): from 11 s (bands at 128 k-points) to 31 s (bands at 1,310 k-points) on 16 vCPUs (AMD EPYC), summing to 2.6 min.", "BoltzTraP2, band interpolation and Boltzmann transport, 4 runs (9 atoms): from 5 s (7 bands, 128 irreducible k-points) to 50 s (8 bands, 2,620 irreducible k-points) on 4 vCPUs (AMD EPYC), summing to 69 s.", "Together these used 46 vCPU-minutes."]}}